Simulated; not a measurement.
{"formula": "TlNpVCl6", "space_group": "P-31c", "property": "relaxed structure and formation energy", "method": {"name": "r²SCAN+U+rVV10 (U = 1 eV on V)", "program": "dft", "known_error": "On oxides and halides with a U in our tests, it missed measured formation enthalpies by 0.03 eV per atom and volumes by 2% on average."}, "notes": ["A learned potential took the relaxation's first steps, and DFT finished it. No distortion of lower symmetry was looked for, except any that an order of spins or orbitals brings, so the crystal may be unstable against one.", "The values with spin–orbit coupling rest on a further run, with no atom moved and the spins started along c. All the others leave it out. With Pa to Cm we haven't tested the coupling's effect on the formation energy against measurement, and it can differ much between functionals and between programs.", "The hull is built from a list of measured and predicted phases of these elements, in the same method. Most of those were relaxed by a learned potential and then loosely by DFT, which in a few left the potential's cell as it was.", "The energies of the metals with a U, and of O₂, F₂ and Cl₂, each have a shift that is fitted to measured formation enthalpies.", "The formation energy is relative to hcp Tl, α-Np, V's fitted energy and Cl₂'s fitted energy.", "Our list of phases has no other structure of this formula, so none was compared.", "A partly filled 5f shell has several states in r²SCAN, and a calculation can end in one that is up to 0.1 eV per atom above the lowest, with another gap and another ranking of the magnetic orders.", "The moments on neptunium are the spins alone, without the orbital moment, which opposes the spin and is usually as large or larger. The real moments on neptunium, and their order, may be quite different, or they may vanish.", "Neptunium has no stable isotope, so this crystal is radioactive.", "Its gap is called direct or indirect in the zone of the magnetic cell, which is twice as large as the crystal's primitive cell and folds its bands. r²SCAN puts the filled 5f levels of neptunium too high and the empty ones too low, so the real gap may be much wider than r²SCAN's, as it was by 1.5 to 2 eV in our tests of three dioxides.", "With spin–orbit coupling a gap in r²SCAN+U+rVV10 is usually too narrow, so it needn't be nearer the real one than the gap without.", "r²SCAN+U+rVV10 can choose the wrong magnetic order, or give one to a crystal that really has none."], "caution": "Some of these results are doubtful; see the notes after them.", "values": {"formation_energy_eV_per_atom": -1.816, "energy_above_hull_meV_per_atom": 83, "band_gap_eV": 1.92, "gap_is_direct": true, "least_direct_gap_eV": 1.92, "density_g_per_cm3": 4.33, "volume_Å3_per_atom": 30.07, "magnetic_order": "antiferromagnetic", "kind_of_order_is_decided_in_this_method": true, "net_moment_μB_per_formula_unit": 0.0, "formation_energy_with_spin_orbit_eV_per_atom": -1.768, "band_gap_with_spin_orbit_eV": 1.74, "dimensions_of_bonding": 3, "is_polar": false, "nearest_neighbours_Å": {"V–Cl": 2.5, "Np–Cl": 2.75, "Tl–Cl": 3.14}, "neighbours": {"Tl": "6 Cl at 3.14 Å [TlCl₆ octahedron]", "Np": "6 Cl at 2.75 Å [NpCl₆ octahedron, angles 78 to 96°]", "V": "6 Cl at 2.50 Å [VCl₆ octahedron, angles 87 to 96°]", "Cl": "1 V at 2.50 Å, 1 Np at 2.75 Å and 1 Tl at 3.14 Å"}, "shortest_distances_of_other_pairs_Å": {"Np–V": 3.95}, "lowest_mixture_of_other_formulas": [{"formula": "TlVCl3", "space_group": "Pnma", "share_of_atoms": 0.556, "formation_energy_eV_per_atom": -1.459, "structure_is_by_analogy": true}, {"formula": "NpCl3", "space_group": "P6_3/m", "share_of_atoms": 0.444, "formation_energy_eV_per_atom": -2.449, "structure_is_from": "the Materials Project"}], "energy_above_that_mixture_meV_per_atom": 83}, "structure": {"cell": {"a": 6.836, "c": 13.375}, "sites": [["Tl", "2b", 0, 0, 0], ["Np", "2c", "1/3", "2/3", 0.25], ["V", "2d", "2/3", "1/3", 0.25], ["Cl", "12i", 0.0271, 0.3829, 0.6393]], "relaxed_in": "r²SCAN+U+rVV10 (U = 1 eV on V)", "before_relaxation": {"source": "a calculated one from the Alexandria database", "space_group": "P-31c", "cell": {"a": 6.716, "c": 14.531}, "sites": [["Tl", "2b", 0, 0, 0], ["Np", "2c", "1/3", "2/3", 0.25], ["V", "2d", "2/3", "1/3", 0.25], ["Cl", "12i", 0.0289, 0.3777, 0.647]]}}, "notes_on_the_results": {"notes": ["Through its 6 Cl, Tl shares corners with 6 Np and 6 V. Through its 6 Cl, Np shares edges with 3 V, and corners with 6 Tl. Through its 6 Cl, V shares edges with 3 Np, and corners with 6 Tl.", "In its magnetic order, a distortion strains the crystal by up to 1.5% and shifts atoms by up to 0.06 Å, which is averaged out in the structure that is given.", "Occupations of the d shells' natural orbitals, out of 1 for each spin, with U = 1 eV on V: V, majority 0.99, 0.98 × 2, 0.16, 0.15 and minority 0.13, 0.12, 0.03 × 3.", "Its band edges weren't searched for again with spin–orbit coupling, so its gap with that may be too wide."]}, "run_times": {"relaxation_and_ground_state": ["The learned potential PET-OMat, first guess at the structure, which DFT may not use (18 atoms): 7 s on 4 vCPUs (AMD EPYC).", "r²SCAN+U+rVV10 single point, 6 runs (18 atoms, 32 k-points, spin-polarised): from 78 s to 2.7 min (light settings) on 4 vCPUs, summing to 11 min.", "r²SCAN+U+rVV10 single point, 14 runs (spin-polarised, light settings): from 18 s (18 atoms, 75 k-points) to 1.9 min (36 atoms, 16 k-points) on 16 vCPUs, summing to 13 min.", "r²SCAN+U+rVV10 relaxation, 6 runs (spin-polarised): from 72 s (18 atoms, 75 k-points, 2 steps) to 12 min (36 atoms, 54 k-points, 8 steps) on 16 vCPUs, summing to 34 min.", "r²SCAN+U+rVV10 single point with band energies, 3 runs (36 atoms, spin-polarised): from 2.7 min (54 k-points, bands at 33 k-points) to 16 min (54 k-points, bands at 58 k-points) on 16 vCPUs, summing to 22 min.", "r²SCAN+U+rVV10+SOC single point with band energies (36 atoms, 6 k-points, bands at 12 k-points): 16 min on 32 vCPUs (Intel Xeon).", "Together these used 28 vCPU-hours."]}}